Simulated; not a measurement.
{"formula": "SrGeOSe2", "space_group": "P2_12_12_1", "property": "Seebeck coefficient against doping and temperature", "of": {"carriers": "electrons"}, "method": {"name": "Boltzmann equation at a constant relaxation time, on r²SCAN's bands with spin–orbit coupling", "program": "The DFT code and BoltzTraP2 26.3.1", "known_error": "In our only tests with gaps over 1 eV in r²SCAN, on three oxides and TiCoSb, whose gaps reach 2.2 eV, it fell short of all 14 measured coefficients, typically by a third. Our checks add no k-points between the lines that a note describes, so a value can occasionally be off by several times what they show, above all where many bands cross near an edge, as in a supercell."}, "notes": ["Each mass is that of one parabolic band with as many electrons and the same conductivity or Seebeck coefficient.", "The values without an axis are for grains of all orientations side by side.", "While one sign of carrier conducts, the coefficient depends on how the relaxation time changes with energy, and not on its length. The second set of values has scattering in proportion to the density of states, which in doped crystals missed measurements by more, nearly always falling short, and sometimes had the wrong sign.", "Doping only moves the Fermi level in the static crystal's bands, which is crude at 10²¹ per cm³. Phonon drag and polarons are left out, and whether the crystal can be so doped or so heated isn't calculated.", "The remaining notes are on the crystal's structure and ground state.", "The gap in r²SCAN is typically 20 to 30% too narrow, by our tests."], "structure": {"cell": {"a": 4.695, "b": 8.38, "c": 12.666}, "sites": [["Sr", "4a", 0.0816, 0.0668, 0.146], ["Ge", "4a", 0.2325, 0.3393, 0.5671], ["O", "4a", 0.0209, 0.82, 0.0384], ["Se", "4a", 0.0777, 0.2502, 0.7297], ["Se", "4a", 0.079, 0.4132, 0.0324]], "relaxed_in": "r²SCAN", "starting_structure": "a calculated one from the Open Quantum Materials Database"}, "values": {"net_doping_per_cm3": [1e+18, 1e+19, 1e+20, 1e+21], "seebeck_coefficient_microvolt_per_K": {"300 K": [-367, -181, -54, -55], "600 K": [-466, -273, -118, -83], "900 K": [-552, -357, -189, -105]}, "seebeck_coefficient_with_scattering_by_density_of_states_microvolt_per_K": {"300 K": [-314, -132, -11, 48], "600 K": [-400, -207, -41, 62], "900 K": [-464, -268, -87, 43]}, "seebeck_coefficient_by_axis_microvolt_per_K": {"a": {"300 K": [-366, -180, -52, -44], "600 K": [-462, -269, -111, -68], "900 K": [-542, -346, -176, -90]}, "b": {"300 K": [-370, -184, -60, -68], "600 K": [-476, -283, -134, -103], "900 K": [-572, -378, -213, -126]}, "c": {"300 K": [-365, -179, -50, null], "600 K": [-460, -266, -106, null], "900 K": [-535, -340, -167, null]}}, "conductivity_over_relaxation_time_1e18_per_ohm_m_s": {"300 K": [0.069, 0.67, 5.0, 19], "600 K": [0.057, 0.55, 4.3, 18], "900 K": [0.041, 0.4, 3.2, 16]}, "conductivity_over_relaxation_time_by_axis_1e18_per_ohm_m_s": {"a": {"300 K": [0.059, 0.57, 4.2, 13], "600 K": [0.048, 0.47, 3.5, 12], "900 K": [0.033, 0.32, 2.6, 11]}, "b": {"300 K": [0.074, 0.72, 5.8, 30], "600 K": [0.063, 0.62, 5.1, 28], "900 K": [0.048, 0.47, 4.1, 25]}, "c": {"300 K": [0.073, 0.7, 5.1, null], "600 K": [0.059, 0.57, 4.2, 13], "900 K": [0.04, 0.39, 3.0, 12]}}, "fermi_level_above_the_conduction_band_bottom_eV": {"300 K": [-0.04, 0.03, 0.17, 0.4], "600 K": [-0.15, -0.03, 0.14, 0.38], "900 K": [-0.3, -0.12, 0.08, 0.34]}, "conductivity_mass_in_electron_masses": {"300 K": [0.41, 0.42, 0.56, 1.5], "600 K": [0.5, 0.51, 0.66, 1.6], "900 K": [0.7, 0.71, 0.87, 1.8]}, "seebeck_mass_in_electron_masses": {"300 K": [0.37, 0.38, 0.4, 1.9], "600 K": [0.41, 0.41, 0.48, 1.5], "900 K": [0.52, 0.53, 0.62, 1.3]}, "highest_power_factor_over_relaxation_time_1e10_W_per_m_K2_s": {"300 K": 5.9, "600 K": 12, "900 K": 18}, "doping_at_that_power_factor_per_cm3": {"300 K": 1e+21, "600 K": 1e+21, "900 K": 1e+21}, "seebeck_coefficient_at_that_power_factor_microvolt_per_K": {"300 K": -55, "600 K": -83, "900 K": -105}, "with_a_coefficient_of_at_least_100_microvolt_per_K": {"highest_power_factor_over_relaxation_time_1e10_W_per_m_K2_s": {"300 K": 2.3, "600 K": 6.1}, "doping_at_that_power_factor_per_cm3": {"300 K": 2e+19, "600 K": 2e+20}, "seebeck_coefficient_at_that_power_factor_microvolt_per_K": {"300 K": -141, "600 K": -100}}, "gap_of_these_bands_eV": 2.86}, "ground_state": {"method": "r²SCAN", "program": "dft", "energy_above_hull_meV_per_atom": 0, "magnetic_order": "none"}, "notes_on_the_results": {"notes": ["The bands have a gap of 2.86 eV, against a gap of 2.91 eV without spin–orbit coupling.", "The sums count the calculated bands' states within 1.2 eV of the band edges, with BoltzTraP2's limit on the Fermi function's argument (fd._FD_XMAX) set to 60. For the second set, our script finds the mean squared velocity at each energy in bins of 0.005 meV, on up to eight randomly shifted k-meshes.", "BoltzTraP2 interpolated the bands from 140 k-points that symmetry leaves distinct, and misses further points near the edges by about 2 meV. The crystal's lattice planes lie up to 12.7 Å apart, so each k-point near a band edge was put on a line of 12 across the zone, at right angles to those planes. As a check, the sums were repeated with lines of half as many, and with a Fourier series that is smoother from one line to the next, each time with other random shifts. That changes the given tables of Seebeck coefficients and conductivities by 5% or less, with a coefficient's size taken as at least 86 μV/K and at most 500. Any that it changes by over 5%, or doesn't give, is null, as is an axis's coefficient wherever its conductivity is. So is any mass or power factor that rests on one, or itself changes by over 10%, or whose best doping isn't settled.", "The highest power factor is sought among the dopings of 10¹⁷ to 10²¹ per cm³ that give the coefficient the carriers' own sign, and leave the Fermi level within 0.5 eV of the gap. At 300, 600 and 900 K it is still rising at one of those limits. At 300 and 600 K its coefficient is under 100 μV/K in size, so the carriers' own conduction of heat would leave a poor thermoelectric."]}, "run_times": {"this_property": ["r²SCAN+SOC single point with band energies, 3 runs (20 atoms, 24 k-points): from 39 s (bands at 26 k-points) to 3.2 min (bands at 45 k-points) on 16 vCPUs, summing to 4.8 min.", "r²SCAN+SOC single point with band energies (20 atoms, 24 k-points, bands at 93 k-points): 2.5 min on 16 vCPUs (Intel Xeon).", "BoltzTraP2, band interpolation and Boltzmann transport, 3 runs (20 atoms, 36 bands): from 25 s (89 irreducible k-points) to 31 s (140 irreducible k-points) on 4 vCPUs (AMD EPYC), summing to 81 s.", "Together these used 2.0 vCPU-hours."]}}